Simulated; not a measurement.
{"formula": "Li2VP2O7", "space_group": "P-1", "property": "effective masses", "method": {"name": "r²SCAN+U without spin–orbit coupling or phonons, as the bare bands' conductivity masses, averaged over each edge's carriers at 300 K", "program": "The DFT code and BoltzTraP2 26.3.1"}, "notes": ["A carrier's mass is the harmonic mean over directions.", "The distance to the next band is the least at one k-point, among the states within 0.1 eV of the edge.", "The moments are held in their order, which a real crystal may have lost at 300 K. Another order, even of nearly the same energy, can halve or double a heavy mass.", "Values are capped at 50 mₑ. A heavier mass is only rough, and the interpolation's noise can make it far too light.", "These masses can depend strongly on the U, and with the same U two codes differed by a quarter in one of our tests. Real carriers in such a crystal may hop as small polarons, which are left out.", "The remaining notes are on the crystal's structure and ground state.", "In our tests on oxides, the gap in r²SCAN with a U missed measured ones by 0.5 eV on average, and was about as often too wide as too narrow.", "r²SCAN+U can choose the wrong magnetic order, or give one to a crystal that really has none."], "caution": "Some of these results are doubtful; see the notes after them.", "structure": {"cell": {"a": 4.991, "b": 6.904, "c": 8.271, "alpha": 67.71, "beta": 86.86, "gamma": 87.3}, "sites": [["Li", "2i", 0.2079, 0.1699, 0.5046], ["Li", "2i", 0.2776, 0.2077, 0.937], ["V", "2i", 0.2553, 0.7768, 0.7773], ["P", "2i", 0.2163, 0.55, 0.1978], ["P", "2i", 0.2838, 0.891, 0.3171], ["O", "2i", 0.0749, 0.4783, 0.8305], ["O", "2i", 0.1159, 0.0502, 0.176], ["O", "2i", 0.209, 0.8885, 0.4984], ["O", "2i", 0.2024, 0.6602, 0.3398], ["O", "2i", 0.3644, 0.7009, 0.0375], ["O", "2i", 0.3679, 0.3449, 0.2885], ["O", "2i", 0.4143, 0.0884, 0.7264]], "relaxed_in": "r²SCAN+U (U = 1 eV on V)", "starting_structure": "a calculated one from the Materials Project"}, "values": {"electron_mass_mₑ": 0.57, "electron_masses_by_direction_mₑ": {"at 11° from [1−10]": 0.53, "at 13° from [110]": 0.57, "at 12° from the normal to the ab plane": 0.61}, "electron_density_of_states_mass_mₑ": 0.56, "effective_density_of_conduction_states_at_300_K_per_cm3": 1.1e+19, "distance_to_the_next_conduction_band_of_its_spin_eV": 0.34, "hole_mass_mₑ": "over 50", "hole_masses_by_direction_mₑ": {"at 13° from [01−1]": "over 50", "along [111]": "over 50", "at 25° from the normal to the bc plane": "over 50"}, "hole_density_of_states_mass_mₑ": 24, "effective_density_of_valence_states_at_300_K_per_cm3": 3e+21, "distance_to_the_next_valence_band_of_its_spin_eV": 0.0}, "ground_state": {"method": "r²SCAN+U", "program": "dft", "energy_above_hull_meV_per_atom": 36, "magnetic_order": "antiferromagnetic"}, "notes_on_the_results": {"notes": ["Holes: 52 mₑ at 13° from [01−1], 140 along [111] and 300 at 25° from the normal to the bc plane, with a harmonic mean of 100. Their density-of-states mass, with all bands and valleys, is 24.3 mₑ. At the edge's own wavevector, the next band of its spin lies 0.10 eV lower. Among the states within 0.1 eV of the edge, that vertical distance falls to zero.", "The magnetic cell is twice as large as the crystal's primitive cell. That folds the bands, so the next band can be the same one, brought from another wavevector.", "A check of the slopes at some points suggests that the interpolation makes the holes about 13% too heavy.", "The remaining notes are on the crystal's structure and ground state.", "Another structure of this formula, one from the Materials Project in space group P2_1, lies 9 meV per atom below the crystal."], "on_the_method": {"known_error": "We have no test on magnets or on bands as narrow as its holes', whose masses depend strongly on the functional and the U, and whose real carriers often hop as small polarons."}}, "run_times": {"this_property": ["r²SCAN+U single point with band energies, 6 runs (48 atoms, 80 k-points, spin-polarised): from 71 s (bands at 1 k-point) to 4.8 min (bands at 320 k-points) on 16 vCPUs (Intel Xeon), summing to 18 min.", "BoltzTraP2, band interpolation and Boltzmann transport (48 atoms, 18 bands, 435 irreducible k-points): 10 s on 4 vCPUs (AMD EPYC).", "Together these used 4.7 vCPU-hours."]}}